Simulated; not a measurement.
{"formula": "KAlSiS4", "space_group": "I-4", "property": "electric field gradients and quadrupole couplings", "method": {"name": "r²SCAN+rVV10", "program": "dft", "known_error": "In our tests on 74 crystals, 83 quadrupole couplings of various elements lay typically 10% from the measured ones, and within 25% four times in five, though small ones can be far off."}, "notes": ["The gradients are for atoms at rest. Vzz is the tensor's principal value of largest size. A coupling is the size of eQVzz/h, for the isotope's tabulated quadrupole moment Q (Stone, IAEA, INDC(NDS)-0833, 2021).", "The remaining notes are on the crystal's structure and ground state.", "The gap in r²SCAN+rVV10 is typically 20 to 30% too narrow, by our tests."], "caution": "The crystal's structure or ground state is in some doubt; see the notes after the results.", "structure": {"cell": {"a": 6.522, "c": 8.387}, "sites": [["K", "2a", 0, 0, 0], ["Al", "2b", 0, 0, 0.5], ["Si", "2c", 0, 0.5, 0.25], ["S", "8g", 0.1585, 0.2491, 0.3595]], "relaxed_in": "r²SCAN+rVV10", "starting_structure": "a calculated one from the Alexandria database"}, "values": {"sites": {"K": {"Vzz_1e21_V_per_m2": 1.61, "asymmetry": 0.0, "isotope": "39K", "quadrupole_coupling_size_MHz": 2.35, "highest_NQR_line_MHz": 1.18}, "Al": {"Vzz_1e21_V_per_m2": 0.73, "asymmetry": 0.0, "Vzz_axis": "along c", "isotope": "27Al", "quadrupole_coupling_size_MHz": 2.59, "highest_NQR_line_MHz": 0.777}, "Si": {"Vzz_1e21_V_per_m2": 2.32, "asymmetry": 0.0}, "S": {"Vzz_1e21_V_per_m2": 12.1, "asymmetry": 0.47, "isotope": "33S", "quadrupole_coupling_size_MHz": 20.3, "highest_NQR_line_MHz": 10.5}}}, "ground_state": {"method": "r²SCAN+rVV10", "program": "dft", "energy_above_hull_meV_per_atom": 108, "magnetic_order": "none"}, "notes_on_the_results": {"notes": ["By Löwdin's projections, Al's p orbital along the axis of Vzz holds 0.53 electrons, and the two across it 0.53 each on average. These counts move charge from anions to cations, so they compare only between sites with like neighbours, and to about 0.03 electron. In our tests an imbalance of under 0.2 electron followed the gradient poorly.", "The remaining notes are on the crystal's structure and ground state.", "The crystal lies 108 meV per atom above another structure of this formula, one from our own calculations in space group P4/nbm."]}, "run_times": {"this_property": ["r²SCAN+rVV10 single point with electric field gradients (7 atoms, 192 k-points): 14 s on 4 vCPUs (Intel Xeon).", "r²SCAN+rVV10 single point (7 atoms, 192 k-points): 15 s on 4 vCPUs (Intel Xeon).", "Together these used 1.9 vCPU-minutes."]}}